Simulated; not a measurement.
{"formula": "MnAu2Cl8", "space_group": "C2/c", "property": "magnetic ordering temperature, exchange couplings and magnons", "method": {"name": "r²SCAN+U+rVV10 (U = 1.7 eV on Mn) fit to collinear orders' energies, with a classical Monte Carlo", "program": "The DFT code and UppASD 6.0.2", "known_error": "On oxides and fluorides with a U it was mostly too low, and came within a quarter of the measured ordering temperature for 7 of 9 in our first test but only 1 of 11 in a second, where it gave 0.1 to 2 times the measured one, and it was far too high for a ferromagnetic iodide."}, "notes": ["These values belong to the calculated collinear order, which may well not be the real one, and another order would have others.", "The couplings are from the energies of collinear orders, with the relaxed crystal held. 13 runs were made, in cells of up to 44 atoms. The k-meshes have 8 to 24 points.", "The model leaves out anisotropy, which can hold a collinear order against a small gain.", "The Curie–Weiss temperature is much rougher than an ordering temperature, and can have the wrong sign where couplings compete.", "A coupling's neighbours are the number of such pairs that an atom of its first site has, on average.", "With the same couplings, quantum spins S would have mean-field and Curie–Weiss temperatures (S + 1)/S times as large as these classical ones.", "With a U the couplings and magnons may still be too strong. Classical spins order too low, which can hide that in the temperature.", "The values leave out spin–orbit coupling.", "The remaining notes are on the crystal's structure and ground state.", "In our tests on five chlorides and bromides, the gap in r²SCAN with a U was up to 1.5 eV too narrow.", "r²SCAN+U+rVV10 can choose the wrong magnetic order, or give one to a crystal that really has none."], "caution": "Some of these results are doubtful; see the notes after them.", "values": {"neel_temperature_K": null, "mean_field_temperature_K": null, "curie_weiss_temperature_K": -2.1, "model_keeps_the_order": false, "magnon_bandwidth_meV": null, "mean_spins_with_what_they_induce_μB": {"Mn": 5.0}, "chief_couplings": [{"pair": "Mn–Mn", "distance_Å": 6.34, "neighbours": 2, "spins": "opposed", "J_meV": -0.07}, {"pair": "Mn–Mn", "distance_Å": 6.99, "neighbours": 2, "spins": "opposed", "J_meV": -0.03}, {"pair": "Mn–Mn", "distance_Å": 7.15, "neighbours": 2, "spins": "opposed", "J_meV": -0.1}, {"pair": "Mn–Mn", "distance_Å": 7.29, "neighbours": 2, "spins": "parallel", "J_meV": -0.05}, {"pair": "Mn–Mn", "distance_Å": 9.12, "neighbours": 4, "spins": "parallel", "J_meV": -0.01}]}, "structure": {"cell": {"a": 16.718, "b": 7.289, "c": 12.668, "beta": 133.81}, "sites": [["Mn", "4e", 0, 0.0104, 0.25], ["Au", "8f", 0.1324, 0.1535, 0.1403], ["Cl", "8f", 0.0308, 0.2421, 0.4243], ["Cl", "8f", 0.0637, 0.2596, 0.9188], ["Cl", "8f", 0.1965, 0.0476, 0.359], ["Cl", "8f", 0.2101, 0.4438, 0.7977]], "relaxed_in": "r²SCAN+U+rVV10 (U = 1.7 eV on Mn)", "starting_structure": "a guess, made by putting other elements into another crystal's structure, and relaxing or resizing it with learned potentials"}, "ground_state": {"method": "r²SCAN+U+rVV10", "program": "dft", "energy_above_hull_meV_per_atom": 0, "magnetic_order": "antiferromagnetic", "kind_of_order_is_decided_in_this_method": false}, "notes_on_the_results": {"notes": ["They are fitted to E = −Σ J e·e over pairs of unit vectors, so a positive J favours parallel spins. There are 5 couplings, out to 9.1 Å, which take in those of longer bonds. The fit misses the energies by 0.00 meV per spin, where those energies span 0.42 meV per spin.", "All of one atom's couplings add up to: Mn +0.30 meV. In such a sum each counts as positive where it favours this order. In the model, parallel spins lie 0.41 meV per spin above this order, with the structure held.", "Cooled in UppASD, the model ends in a spiral or canted state, 0.02 meV per spin below this order. That gain is 12.0% of the cooled state's energy. In that state the Mn–Mn pairs at 6.99 Å that are opposed in this order have a mean cosine of −0.14, and the Mn–Mn pairs at 7.29 Å that are parallel in this order have a mean cosine of −0.50.", "In a classical Monte Carlo (UppASD) the cooled state orders at 0.71 K, against 1.3 K in mean field. Since that state isn't the collinear order that was calculated, neither of its temperatures is given as a value.", "The remaining notes are on the crystal's structure and ground state.", "The magnetic order is undecided, since the lowest states are too close to rank with confidence."]}, "run_times": {"this_property": ["r²SCAN+U+rVV10 single point, 13 runs (spin-polarised): from 13 s (22 atoms, 24 k-points) to 36 s (44 atoms, 12 k-points) on 16 vCPUs (Intel Xeon), summing to 5.8 min.", "UppASD, classical Heisenberg Monte Carlo temperature scan with the model's ground state (2 spins and 12 couplings per cell, supercells of some thousands of spins): 51 s on 16 vCPUs (AMD EPYC).", "Together these used 1.8 vCPU-hours."]}}